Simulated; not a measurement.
{"formula": "CsTc(O2)2NCl", "space_group": "P2_12_12_1", "property": "orbital make-up of the electronic states", "method": {"name": "r²SCAN, with Löwdin's projections of the states", "program": "our DFT code", "known_error": "In our tests on 61 crystals, our DFT code and VASP agreed within 0.05 eV on a centre and 1 point on a share nine times in ten, but another choice of orbitals often changes a share by 10 to 60% of itself, and typically moves a centre by 0.1 eV, or by 0.3 for an early metal's d and 0.7 for a metal's p."}, "notes": ["Our DFT code projects the states on free atoms' orbitals, made orthogonal by Löwdin's method, and our own script averages over energy, so counts and shares are approximate.", "A shell's centre is the mean energy of the middle 80% of its filled states, over all its element's atoms, and its marks are the means around their 10% and 90% points. Its count includes its share of the bonds, so a formally empty shell has one too.", "What a shell has below the lowest energy that is counted, as in the 2s bands of N, O and F, is left out, so its count can be short.", "Energies are from the valence-band top, and states are counted down to −12 eV, or −17 for Cs 5p. A shell may have gaps between its marks, so its centre is a mean and needn't be a level. Weight in a distant band can pull a mark far out, and the centre too.", "The shares of the highest filled and the lowest empty state are means over any states that are degenerate with them. Those within 0.3 eV can differ, since a flatter band nearby can outweigh that state.", "The rest of the states lies in shells that aren't named, such as most elements' outer s, or in no orbital, as between the atoms. Most metals' empty p shells aren't projected on, so their neighbours' counts and shares take in part of that weight.", "The empty d shell of Cs isn't projected on, so the other atoms' shares take in part of that weight.", "These states are calculated without spin–orbit coupling, which would split Cs 5p.", "The remaining notes are on the crystal's structure and ground state.", "The gap in r²SCAN is typically 20 to 30% too narrow, by our tests."], "values": {"filled_shells": {"Cs 5p": {"electrons_per_atom": 6.0, "centre_eV": -6.62, "lower_mark_eV": -7.0, "upper_mark_eV": -5.6}, "Tc 4d": {"electrons_per_atom": 4.5, "centre_eV": -4.43, "lower_mark_eV": -6.5, "upper_mark_eV": -2.6}, "O 2p": {"electrons_per_atom": 4.3, "centre_eV": -3.89, "lower_mark_eV": -6.6, "upper_mark_eV": -0.1}, "N 2p": {"electrons_per_atom": 3.4, "centre_eV": -3.11, "lower_mark_eV": -5.3, "upper_mark_eV": -1.5}, "Cl 3p": {"electrons_per_atom": 5.5, "centre_eV": -2.32, "lower_mark_eV": -4.2, "upper_mark_eV": -1.6}}, "shares_within_0.3_eV_of_the_valence_band_top_percent": {"O 2p": 93, "N 2p": 5, "Cl 3p": 1, "the rest": 1}, "shares_within_0.3_eV_of_the_conduction_band_bottom_percent": {"Tc 4d": 46, "N 2p": 25, "O 2p": 19, "Cl 3p": 6, "the rest": 5}, "shares_of_the_highest_filled_state_percent": {"O 2p": 96, "N 2p": 2, "Cl 3p": 1, "the rest": 1}, "shares_of_the_lowest_empty_state_percent": {"Tc 4d": 44, "N 2p": 34, "O 2p": 7, "Cl 3p": 7, "the rest": 8}}, "structure": {"cell": {"a": 6.402, "b": 8.626, "c": 11.426}, "sites": [["Cs", "4a", 0.218, 0.1196, 0.1734], ["Tc", "4a", 0.2081, 0.4225, 0.5565], ["O", "4a", 0.0665, 0.4584, 0.1271], ["O", "4a", 0.0872, 0.4247, 0.0058], ["O", "4a", 0.111, 0.2351, 0.4775], ["O", "4a", 0.1791, 0.3505, 0.3967], ["N", "4a", 0, 0.0232, 0.9198], ["Cl", "4a", 0.2136, 0.2756, 0.7309]], "relaxed_in": "r²SCAN", "starting_structure": "a measured one from the Crystallography Open Database"}, "ground_state": {"method": "r²SCAN", "program": "our DFT code", "energy_above_hull_meV_per_atom": 592, "magnetic_order": "none"}, "notes_on_the_results": {"notes": ["The highest energy at which Cs 5p holds most of the states is −6.60 eV, with no empty range between that and the next filled states."]}, "run_times": {"this_property": ["Our DFT code, r²SCAN single point with density of states (32 atoms, 36 k-points, 315-point k-mesh for the density of states): 3.6 min on 16 vCPUs (Intel Xeon)."]}}